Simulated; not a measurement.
{"formula": "VFePd4", "space_group": "Pmmm", "property": "Bader charges", "method": {"name": "r²SCAN, with Bader's analysis of the density", "program": "our DFT code", "known_error": "In our tests on over 100 crystals, our DFT code's and VASP's mean charges of an element differed by 0.01 e in the median, and by about 0.3 e at most, in perchlorates, where our DFT code's match a calculation with all the electrons."}, "notes": ["Sites are numbered by element in the order of the structure's list, and are given only where an element's atoms differ by 0.05 e or more.", "A Bader charge is not an oxidation state: in a salt it's usually smaller, and in an alloy it also counts how the atoms share the space.", "Our own script averages the atoms' charges, and gives any maximum of the density on a bond between two like atoms of a non-metal or metalloid to those atoms.", "Electrons between the atoms, as in an electride, count as an atom's unless the density has a maximum there.", "The remaining notes are on the crystal's structure and ground state.", "r²SCAN puts the magnetic metals Cr, Fe and Co too low in energy beside many of their compounds, so one that has been made can seem unstable, most of all where that element is among its competing phases.", "r²SCAN can give a metal moments that are too large, or that the real one lacks, and can choose the wrong order."], "values": {"mean_charges_e": {"V": 1.2, "Fe": 0.73, "Pd": -0.48}, "charges_of_unlike_sites_e": {"Pd1": -0.42, "Pd2": -0.55}, "mean_basin_volumes_Å3": {"V": 10.1, "Fe": 11.0, "Pd": 16.2}}, "structure": {"cell": {"a": 2.791, "b": 3.7, "c": 8.309}, "sites": [["V", "1a", 0, 0, 0], ["Fe", "1h", 0.5, 0.5, 0.5], ["Pd", "2q", 0, 0, 0.3384], ["Pd", "2t", 0.5, 0.5, 0.1612]], "relaxed_in": "r²SCAN", "starting_structure": "a calculated one from the Open Quantum Materials Database"}, "ground_state": {"method": "r²SCAN", "program": "our DFT code", "energy_above_hull_meV_per_atom": 32, "magnetic_order": "ferrimagnetic"}, "run_times": {"this_property": ["Our DFT code, r²SCAN single point with Bader charges (6 atoms, 1,050 k-points, spin-polarised): 1.8 min on 4 vCPUs (AMD EPYC)."]}}